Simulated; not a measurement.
{"formula": "Ag3BiF7", "space_group": "Cm", "property": "lattice thermal conductivity", "of": {"temperature_K": 300}, "method": {"name": "the phonons' Boltzmann equation with three-phonon, four-phonon and isotope scattering but none by spins, and wave-like tunnelling between branches, on forces from r²SCAN", "program": "The DFT code, phono3py 4.13 and FourPhonon 1.3, with our own scripts for the force constants", "known_error": "In our tests near 300 K, some in PBEsol, crystals that were too anharmonic for this method or had imaginary modes came out at 0.3 to 4 times the measured value."}, "notes": ["The crystal is taken as perfectly ordered, and any mixing of its elements on one kind of site, as in a solid solution, would usually lower the conductivity, and greatly if their masses differ widely.", "The forces are those of the antiferromagnetic state that was calculated, at 0 K. Heat that the spins carry is left out, and so is their scattering of phonons. That scattering would lower the lattice's part, above all where the spins are disordered. In our test at 300 K, MnF₂, MnO and MnTe, and NiO and Fe₂O₃ with a U, came out at 0.7 to 1.4 times their measured conductivities, but Cr₂O₃ at 3.4 times.", "An element's sites are numbered in the order in which the structure lists them.", "Wavevectors q are in the reciprocal axes of the conventional cell.", "The vibrations are calculated without spin–orbit coupling, which can shift them with such heavy atoms.", "The remaining notes are on the crystal's structure and ground state.", "r²SCAN can choose the wrong magnetic order, or give one to a crystal that really has none."], "caution": "Some of these results are doubtful; see the notes after them.", "values": {"conductivity_W_per_m_K": null}, "structure": {"cell": {"a": 7.962, "b": 7.844, "c": 6.838, "beta": 126.21}, "sites": [["Ag", "2a", 0, 0, 0], ["Ag", "4b", 0.0131, 0.2405, 0.5023], ["Bi", "2a", 0.5306, 0, 0.9719], ["F", "2a", 0.2182, 0, 0.8634], ["F", "2a", 0.5811, 0, 0.6328], ["F", "2a", 0.9181, 0, 0.2888], ["F", "4b", 0.0873, 0.2947, 0.2296], ["F", "4b", 0.4001, 0.2482, 0.7408]], "relaxed_in": "r²SCAN", "starting_structure": "a calculated one from the Alexandria database"}, "ground_state": {"method": "r²SCAN", "program": "dft", "energy_above_hull_meV_per_atom": 39, "magnetic_order": "antiferromagnetic", "kind_of_order_is_decided_in_this_method": false}, "notes_on_the_results": {"notes": ["The conductivity isn't settled, since at 300 K the calculated widths of its phonons are on average 35.2% of their frequencies, counting none as over 100%, and we trust this perturbation theory only up to 8%. The fitted force constants give no imaginary phonon.", "The solution itself came to 0.65 W/(m K), as a mean over directions. That and the figures below may be far off, and count as no values. In our tests, crystals that were too anharmonic mostly came out at 0.4 to 0.9 times their measured conductivities, but CuI at 4 times. The force constants were fitted to the forces in 70 randomly displaced supercells, without the long-range forces of Born charges, which couldn't be calculated.", "By direction, the solution came to 0.50 W/(m K) along a, 0.83 along b and 0.73 along c, and its principal values are 0.38, 0.73 and 0.83. The lowest lies 1° from the normal to b and c.", "The heat capacity is 2.45 MJ/(m³ K). In displacements as large as classical thermal motion's, the cubic forces are 28% of the harmonic ones. The strongest bonds set that figure, which says little of a loosely held atom. Over all the modes, most of which carry little heat, the phonons' widths are on average 35.2% of their frequencies. Four-phonon collisions make 33% of the scattering of those that carry the heat.", "Half of the heat is carried by phonons below 51 cm⁻¹, and nine tenths below 300, in a spectrum that reaches 440 and whose widest gap runs from 398 to 435. Half is carried by free paths of over 0.35 nm, in modes that hold 2.9% of the heat capacity. Half is carried by phonons that are faster than 1.3 km/s, and half by those that live longer than 0.23 ps. These medians follow whichever modes still carry the heat, so more scattering can raise them. Those figures are of the mean over directions. In the worst one, half of the heat is carried by modes that hold 1.00% of the heat capacity, and the carriers' velocities have a median component that way of 0.73 km/s, and their lifetimes a median of 0.43 ps. In the best, those are 1.5%, 1.5 km/s and 0.13 ps.", "By frequency, in steps of 50 cm⁻¹ from zero, the shares of the heat are 50, 10, 8, 6, 7, 9 and 9%, with 2% above 350. By branch, counted from the lowest at each wavevector, the first 6 carry 12, 21, 16, 2, 2 and 1%, and the other 27 together 46%.", "These are the 8 modes with the largest shares of the heat on this mesh of 882 wavevectors, each with its number of equivalent wavevectors, its frequency, speed and lifetime, and their joint share: branch 3 at q = (0, 0, 1/9), ×2, 23 cm⁻¹, 3.6 km/s, 3.6 ps, 4.2%; branch 3 at q = (0, 1/7, 0), ×2, 23 cm⁻¹, 3.5 km/s, 1.9 ps, 2.0%; branch 2 at q = (0, 1/7, 0), ×2, 11 cm⁻¹, 1.9 km/s, 6.0 ps, 1.9%; branch 2 at q = (1/7, 1/7, −2/63), ×4, 14 cm⁻¹, 1.7 km/s, 4.1 ps, 1.8%; branch 3 at q = (1/7, 0, −1/7), ×2, 29 cm⁻¹, 3.9 km/s, 1.3 ps, 1.8%; branch 3 at q = (1/7, 0, −2/63), ×2, 17 cm⁻¹, 2.7 km/s, 2.3 ps, 1.5%; branch 3 at q = (1/7, 1/7, −2/63), ×4, 28 cm⁻¹, 3.0 km/s, 1.0 ps, 1.4%; branch 2 at q = (1/7, 0, −2/63), ×2, 8 cm⁻¹, 1.3 km/s, 7.5 ps, 1.2%. The modes nearest Γ also stand for the longer waves that the mesh misses, so their shares, and those of the lowest frequencies, depend on the mesh. The four-phonon rates are sampled at random, so the lifetime and share of a mode that is scattered mostly that way can be far off.", "It would be 10% higher without four-phonon scattering, the same with one isotope of each element, and the same by relaxation times, which treat every collision as resisting the flow. Tunnelling between modes gives 83% of it, or 0.54 W/(m K), which is left out of the shares of the heat above. In grains of 100 nm, whose walls scatter every phonon, it is 0.64 W/(m K), or 98% as much. That includes 0.54 W/(m K) of tunnelling, which was calculated again with the walls' scattering added to the modes' widths. Of the heat in those grains, tunnelling aside, half is carried below 54 cm⁻¹ and nine tenths below 301, and the lowest three branches carry 47%. With tunnelling, the conductivity within such a grain is 0.50 W/(m K) along a, 0.83 along b and 0.72 along c. Tunnelling isn't calculated again for the mean values without four-phonon scattering and with one isotope of each element, but is held at 0.54 W/(m K).", "By the fitted force constants, the lowest optical mode at Γ is 40 cm⁻¹, with 70% of its kinetic energy on Ag (65% on Ag2) and 29% on F (13% on F5 and 13% on F1); and the lowest mode of the waves that double the cell, at q = (0, 0, 1/2), is 12 cm⁻¹, with 60% of its kinetic energy on Ag (54% on Ag2) and 40% on F (20% on F4 and 12% on F5). Under 40 cm⁻¹ the fit can be off by tens of cm⁻¹, and can hide a weak instability. A mode can be low because its atoms are heavy, so these shares needn't show which atom is held most loosely.", "At 300 K its phonons are strongly damped. Heat then also shifts their frequencies, which is left out, and can change the value by a third or more.", "Its harmonic spectrum, by frozen waves, leaves it unsettled whether any mode is imaginary. The lowest came out at 5i cm⁻¹ at q = (0, 0, 1/2).", "The remaining notes are on the crystal's structure and ground state.", "The magnetic order is undecided, since the lowest states are too close to rank with confidence.", "The gap depends on the order: in r²SCAN and on the same k-points, another state, with a net moment of 1.0 μB per formula unit, has a gap that is 0.18 eV narrower.", "Without a U, the gap in r²SCAN of a compound with moments on an open d shell can be several times too narrow."]}, "run_times": {"this_property": ["Drawing of randomly displaced supercells: 3 s on 4 vCPUs (AMD EPYC).", "r²SCAN single point, 74 runs (spin-polarised): from 43 s (66 atoms, 12 k-points) to 5.7 min (110 atoms, 24 k-points) on 16 vCPUs (AMD EPYC), summing to 2.8 h.", "PBEsol+U single point, 4 runs (22 atoms, spin-polarised): from 11 s (16 k-points, light settings) to 24 s (30 k-points) on 4 vCPUs (AMD EPYC), summing to 75 s.", "PBEsol+U single point (22 atoms, 128 k-points, spin-polarised): 29 s on 16 vCPUs (AMD EPYC).", "PBEsol+U search for the lowest filling of the orbitals, 2 runs (22 atoms, 8 k-points, spin-polarised, light settings): 16 to 28 s each on 4 vCPUs (AMD EPYC).", "PBEsol+U relaxation, 3 runs (22 atoms, spin-polarised): from 32 s (75 k-points, 5 steps) to 37 s (64 k-points, 9 steps) on 16 vCPUs (AMD EPYC), summing to 1.7 min.", "PBEsol+U single point with band energies, 2 runs (22 atoms, 120 k-points, spin-polarised): 39 s (bands at 30 k-points) and 78 s (bands at 134 k-points) on 16 vCPUs (AMD EPYC).", "phono3py and FourPhonon, phonon Boltzmann transport with three-phonon scattering and randomly sampled four-phonon processes, after a fit of force constants to given forces (11 atoms, 882 three-phonon q-points): 8.0 min on 16 vCPUs (Intel Xeon).", "Together these used 48 vCPU-hours."]}}